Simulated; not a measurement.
{"fragment": "HMe-amd", "formula": "C4H10N2", "abbreviations": {"HMe-amd": "N,N'-dimethylacetamidine, C4H10N2"}, "face": "NiSi(010)", "about": "Part of a network of reactions for the thermal atomic layer deposition of NiSi on itself. The slab was cut from the crystal at rev-vdW-DF2's lattice (a = 5.156, b = 3.364, c = 5.600 Å), and is 6.7 Å thick, with its lowest 40% of atoms held and Ni and Si outermost. In rev-vdW-DF2 its surface energy is 16% above that of the lowest face that was tried, (111), at chemical potentials midway between those of the film's equilibria with its two neighbouring solids. In rev-vdW-DF2's tests of this slab with Cl, CO and an adatom, a finer k-mesh than the energies' moved an energy of adsorption by up to 0.01 eV (0.9%), a wider cell (where the site was the same) by 0.05 eV (3.9%), and more held layers by 0.03 eV (2.3%), where the percentages are of those energies' mean size. Large adsorbates in the wide cell also shift the top atoms sideways, by up to 0.5 Å, which those tests don't cover. ", "method": "Plane-wave PAW DFT. rev-vdW-DF2 made the structures and vibrations, from starts that learned potentials proposed, and r²SCAN+rVV10, optB88-vdW and RPBE are single points on those structures. optB88-vdW is close kin to rev-vdW-DF2, so their agreement shows little, and RPBE has no dispersion, so it binds large fragments too weakly. A star marks what is adsorbed. Each fragment is alone in its cell on a clean face, where a film that grows is crowded and rough. Energies are electronic, with no zero-point energy unless they say so. The slab is Ni40Si40, with its lowest 32 atoms held, in a cell of 1.16 nm² by 25 Å, with a dipole correction. Its k-mesh is 2×2 shifted for structures and 3×3 shifted for energies, which are extrapolated from a Gaussian smearing of 0.2 eV. Each energy had a search for lower electronic states. rev-vdW-DF2's also tested for a magnet, and the other methods have spin only where it found one. Free molecules and solids were relaxed in rev-vdW-DF2 too, in cells and meshes of their own, and each method has one cutoff for them and the slab. Atoms count as bonded within 1.22 times the sum of their covalent radii plus 0.1 Å, and hollows of different stacking aren't told apart. Wavenumbers are with the slab held still, so by the reduced mass the stretch of a bond to one of its atoms is too low, by up to about half where that atom is much the lighter.", "search": "The learned potential PET-MAD relaxed 112 starts, which were made by docking it at random sites. It then tried 96 changes to the lowest. Another learned potential relaxed 144 more starts. DFT relaxed 5 of the proposed structures.", "known_errors": ["Against 9 binding energies of H, O and small molecules on Ru, Rh and Ir, derived from measurements, the mean absolute error was 0.33 eV (29% of the mean size) in rev-vdW-DF2, 0.49 (43%) in r²SCAN+rVV10, 0.33 (29%) in optB88-vdW and 0.29 (25%) in RPBE. In rev-vdW-DF2, all of them were too strong. RPBE's error is mostly that of NH₃ and two alkanes, which it binds too weakly or not at all. In rev-vdW-DF2, 7 differences between them of over 0.2 eV (0.61 on average) were 25% off, and 100% had the right sign. So rev-vdW-DF2 missed our pass mark (0.2 eV and 25%, with differences under 50% off and 85% right in sign). Trends between faces are barely tested. No measured case had a halogen, a precursor or a large ligand, or was on Mo or a compound.", "A random 75 early fragments were searched again, about three times as hard and from another seed. In rev-vdW-DF2 that found a state over 0.1 eV lower (3% of a mean formation energy) in 6 of them, by at most 0.8 eV. The larger ones among them had had about 50 to 65 starts on PET-MAD, where later ones have 112."], "first_starts_that_became_something_else_on_PET-MAD": {"CH3CNCH3* + CH3NH*": 1}, "adsorption_energy_eV": {"reaction": "HMe-amd(g) → HMe-amd*", "rev-vdW-DF2": -2.33, "r²SCAN+rVV10": -2.72, "optB88-vdW": -2.34, "RPBE": -0.75, "range": "1.97 eV, 97% of their mean size (0.39 eV without RPBE)", "signs": "agree"}, "formation_energy_eV": {"reaction": "4 CH4(g) + 2 NH3(g) → HMe-amd* + 6 H2(g)", "rev-vdW-DF2": 2.22, "r²SCAN+rVV10": 2.43, "optB88-vdW": 2.15, "RPBE": 4.57, "range": "2.42 eV, 85% of their mean size (0.28 eV without RPBE)", "signs": "agree"}, "desorption": {"about": "Whole, by detailed balance with an ideal gas, assuming that every collision sticks with no barrier, on 15 sites a nm². It may react sooner. The adsorbate's atoms vibrate harmonically on a rigid slab, with imaginary modes and those under 50 cm⁻¹ raised to that, which understates the entropy of what is loosely bound.", "°C": [200, 300, 400], "rev-vdW-DF2_zero_point_change_on_adsorbing_eV": 0.06, "free_energy_of_adsorption_at_10_Pa_eV": {"rev-vdW-DF2": [-0.76, -0.43, -0.12], "r²SCAN+rVV10": [-1.14, -0.82, -0.5], "optB88-vdW": [-0.77, -0.45, -0.13]}, "log10_rate_constant_per_s": {"rev-vdW-DF2": [-4.1, 0.1, 3.0], "r²SCAN+rVV10": [-8.2, -3.3, 0.1], "optB88-vdW": [-4.3, -0.1, 2.9], "range": [4.1, 3.4, 2.9]}, "unbound_at_this_structure_or_too_weakly_bound_for_a_rate_in": ["RPBE"]}, "in_rev-vdW-DF2": {"bonded": "N to 1 Si; C to 1 Si; N to 1 Ni", "bonds_to_the_slab_Å": {"N5–Si(s)": [1.77], "C6–Si(s)": [2.02], "N11–Ni(s)": [2.08]}, "own_bonds_Å": {"C1–N5": 1.46, "N5–C6": 1.45, "C6–C7": 1.53, "C6–N11": 1.52, "N11–C13": 1.48}, "bader_charge_e": -1.21, "bader_charges_e": {"C1": 0.35, "N5": -1.4, "C6": 0.05, "C7": 0.01, "N11": -0.93, "C13": 0.29}, "work_function_eV": {"clean": 5.01, "with_it": 4.07}, "d_band_centre_of_the_bonded_atoms_when_clean_eV": -1.77, "largest_move_of_a_slab_atom_Å": 0.17, "wavenumbers_cm-1": "89 113 124 157 176 229 244 259 284 292 300 333 352 517 550 679 726 832 939 988 1028 1047 1068 1086 1121 1124 1175 1188 1350 1376 1385 1403 1413 1425 1434 1449 1452 1454 2890 2932 2938 2945 2975 3002 3010 3013 3039 3189", "poses_and_their_eV_above_it_on_the_structures_mesh": [["N to 1 Si; C to 1 Si; N to 1 Ni", 0.0], ["N to 1 Si; C to 1 Si; N to 1 Ni", 0.09], ["N to 1 Ni and 1 Si; C to 1 Si; N to 1 Si", 0.16], ["N to 1 Si (×2); C to 1 Ni and 1 Si", 0.26], ["N to 1 Si (×2); C to 1 Ni", 0.31]], "structure_Å": "C1 0.00 0.00 2.60; H2 0.17 -1.02 2.23; H3 0.70 0.17 3.43; H4 -1.03 0.04 3.00; N5 0.18 0.93 1.49; C6 0.07 2.36 1.70; C7 -0.75 2.75 2.93; H8 -1.78 2.40 2.81; H9 -0.35 2.33 3.87; H10 -0.77 3.85 3.03; N11 1.49 2.91 1.74; H12 1.43 3.94 1.70; C13 2.27 2.55 2.95; H14 3.23 3.07 2.91; H15 1.75 2.82 3.89; H16 2.47 1.47 2.94; Si(s) 1.10 0.61 0.02; Si(s) -0.87 3.10 0.08; Ni(s) 2.59 2.39 0.06"}, "run_times": ["a search for a fragment's poses with the learned potential PET-MAD (96 atoms): 665 s on 16 vCPUs (Intel Xeon).", "relaxations with a learned potential, and not DFT (96 atoms): 31 s on one shared H100.", "rev-vdW-DF2 relaxation of a slab, 6 runs (80 to 96 atoms): 40 to 133 s each on 16 vCPUs (AMD EPYC, Intel Xeon).", "rev-vdW-DF2 single point on a slab, with a search for lower electronic states, 3 runs (80 to 96 atoms): 38 to 1,255 s each on 16 vCPUs (Intel Xeon).", "r²SCAN+rVV10 single point on a slab, with a search for lower electronic states, 2 runs (80 to 96 atoms): 362 to 477 s each on 16 vCPUs (Intel Xeon).", "optB88-vdW single point on a slab, with a search for lower electronic states, 2 runs (80 to 96 atoms): 35 to 46 s each on 16 vCPUs (AMD EPYC).", "RPBE single point on a slab, with a search for lower electronic states, 2 runs (80 to 96 atoms): 28 to 55 s each on 16 vCPUs (AMD EPYC, Intel Xeon).", "rev-vdW-DF2 force constants of an adsorbate by finite differences in the DFT code, 3 runs (96 atoms): 506 to 669 s each on 16 vCPUs (AMD EPYC)."]}